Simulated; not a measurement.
{"formula": "LaYBi", "space_group": "Cmcm", "property": "magnetic ground state among collinear orders", "method": {"name": "r²SCAN+rVV10", "program": "dft", "known_error": "On metals with no moment on V to Ni or in an f shell in our tests, it told rightly whether a magnet has a net moment or is an antiferromagnet in 4 of 7, gave moments to 7 of 18 that have no magnetic order, and made weak magnets' moments several times too large. Its competing phases and elements may have used any of our builds. Put on one zero, their energies agreed within 0.13 meV per atom in nine of ten, but about one magnetic run in fifty ended in another state."}, "notes": ["The moments are spins alone, and a site's is that within a sphere whose radius is about 0.4 of its atom's shortest bond.", "The values with spin–orbit coupling rest on a further run, with no atom moved and the spins started along c. All the others leave it out.", "The polarisation is averaged over about 0.1 eV.", "r²SCAN+rVV10 can give a metal moments that are too large, or that the real one lacks, and can choose the wrong order."], "caution": "Some of these results are doubtful; see the notes after them.", "structure": {"cell": {"a": 4.473, "b": 16.91, "c": 4.95}, "sites": [["La", "4c", 0, 0.0739, 0.25], ["Y", "4c", 0, 0.7478, 0.25], ["Bi", "4c", 0, 0.3919, 0.25]], "relaxed_in": "r²SCAN+rVV10", "starting_structure": "a calculated one from the Alexandria database"}, "values": {"magnetic_order": "ferromagnetic", "kind_of_order_is_decided_in_this_method": true, "net_moment_μB_per_formula_unit": 0.81, "magnetisation_T": 0.1, "site_moments_μB": {"La": 0.16, "Y": 0.32}, "spin_polarisation_at_fermi_level_percent": 34, "with_spin_orbit": {"sizes_of_spin_moments_μB": {"La": 0.16, "Y": 0.33}, "net_spin_moment_μB_per_formula_unit": 0.81}, "without_it_on_the_same_k_points": {"sizes_of_spin_moments_μB": {"La": 0.16, "Y": 0.33}, "net_spin_moment_μB_per_formula_unit": 0.8}, "list_of_orders": [{"order": "parallel spins", "energy_meV_per_magnetic_atom": 0}, {"order": "another order (no moment on La)", "energy_meV_per_magnetic_atom": 3.9}, {"order": "spins opposed in half of the Y–Y pairs at 3.34 Å, none at 4.47 Å and all at 4.95 Å (0.1 μB on La)", "energy_meV_per_magnetic_atom": 27}, {"order": "spins opposed in half of the Y–Y pairs at 3.34 Å, all at 4.47 Å and all at 4.95 Å (no moment on La and 0.2 μB on Y)", "energy_meV_per_magnetic_atom": 28}]}, "ground_state": {"method": "r²SCAN+rVV10", "program": "dft", "energy_above_hull_meV_per_atom": 94}, "notes_on_the_results": {"notes": ["By their coarse meshes of k-points, the list's energies can be several meV off.", "Another structure of this formula, one from Alexandria in space group P4/nmm, lies 91 meV per atom below the crystal.", "This is the lowest state found from 21 collinear starts. The list's distances and energies, per Y, are from rougher runs with fewer k-points, on the structure relaxed from parallel spins. With the full k-points, and relaxed only where that promised a gain, the best other state lies 4.2 meV per Y higher. The list leaves out further states, from +32 up."]}}